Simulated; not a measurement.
{"formula": "MnPS3", "space_group": "P2_1/c", "property": "electric field gradients and quadrupole couplings", "method": {"name": "r²SCAN", "program": "dft", "known_error": "In our tests on 74 crystals, none a known magnet or with a U, 83 quadrupole couplings lay typically 10% from the measured ones, but small ones can be far off, and in four salts with nearly degenerate d orbitals Fe's Mössbauer splittings were mostly 1.6 to 3 times too large."}, "notes": ["The gradients are for atoms at rest. Vzz is the tensor's principal value of largest size. A coupling is the size of eQVzz/h, for the isotope's tabulated quadrupole moment Q (Stone, IAEA, INDC(NDS)-0833, 2021). A site's number counts its element's sites in the structure's order.", "The gradients are those of the magnetic state, whose order, uneven filling of the orbitals or slight distortion can give a site a gradient or an asymmetry that the structure's symmetry forbids. Where it makes a site's atoms differ, the largest is given. An NQR line leaves out the hyperfine field of that order, which would split it.", "The remaining notes are on the crystal's structure and ground state.", "r²SCAN can choose the wrong magnetic order, or give one to a crystal that really has none."], "caution": "Some of these results are doubtful; see the notes after them.", "structure": {"cell": {"a": 6.437, "b": 5.841, "c": 12.31, "beta": 115.16}, "sites": [["Mn", "4e", 0.1909, 0.0148, 0.1664], ["P", "4e", 0.3465, 0.5668, 0.4213], ["S", "4e", 0.1509, 0.2032, 0.8301], ["S", "4e", 0.1625, 0.746, 0.4912], ["S", "4e", 0.4891, 0.7374, 0.8342]], "relaxed_in": "r²SCAN", "starting_structure": "a calculated one from the Open Quantum Materials Database"}, "values": {"sites": {"Mn": {"Vzz_1e21_V_per_m2": -2.09, "asymmetry": 0.53, "Vzz_axis": "towards a neighbouring S", "isotope": "55Mn", "quadrupole_coupling_size_MHz": 16.6, "highest_NQR_line_MHz": 4.76}, "P": {"Vzz_1e21_V_per_m2": -0.63, "asymmetry": 0.84}, "S1": {"Vzz_1e21_V_per_m2": 18.0, "asymmetry": 0.37, "isotope": "33S", "quadrupole_coupling_size_MHz": 30.3, "highest_NQR_line_MHz": 15.5}, "S2": {"Vzz_1e21_V_per_m2": 17.8, "asymmetry": 0.23, "isotope": "33S", "quadrupole_coupling_size_MHz": 29.9, "highest_NQR_line_MHz": 15.1}, "S3": {"Vzz_1e21_V_per_m2": 17.9, "asymmetry": 0.53, "isotope": "33S", "quadrupole_coupling_size_MHz": 30.0, "highest_NQR_line_MHz": 15.7}}}, "ground_state": {"method": "r²SCAN", "program": "dft", "energy_above_hull_meV_per_atom": 40, "magnetic_order": "antiferromagnetic"}, "notes_on_the_results": {"notes": ["By Löwdin's projections, Mn's d orbitals hold 5.33 electrons, and dxy + dx²−y² − (dxz + dyz)/2 − dz² is −0.02, with z along the axis of Vzz. These counts move charge from anions to cations, so they compare only between sites with like neighbours, and to about 0.03 electron. A positive imbalance makes Vzz more positive, but uneven p orbitals, which aren't counted, often outweigh it.", "Where the asymmetry is near 1, Vzz's sign and axis say little.", "The remaining notes are on the crystal's structure and ground state.", "The crystal lies 40 meV per atom above another structure of this formula, one from the Materials Project in space group C2/m.", "Without a U, the gap in r²SCAN of a compound with moments on an open d shell can be several times too narrow."]}, "run_times": {"this_property": ["r²SCAN single point with electric field gradients (20 atoms, 100 k-points, spin-polarised): 83 s on 16 vCPUs (Intel Xeon).", "r²SCAN single point (20 atoms, 100 k-points, spin-polarised): 73 s on 16 vCPUs (Intel Xeon).", "Together these used 42 vCPU-minutes."]}}